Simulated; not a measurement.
{"formula": "C9H12N4O", "space_group": "P2_1", "property": "band gap under pressure", "method": {"name": "r²SCAN+rVV10, from cells of slightly less and more volume with the shape and atoms relaxed, at 0 K", "program": "dft", "known_error": "In our tests of r²SCAN on nine mostly stiff crystals without moments, the gap's dE/d ln V was on average 1.0 eV from the measured one and its dE/dP 7 meV per GPa, though a soft crystal's error per GPa can be many times that."}, "notes": ["Its molecules, chains or layers are only weakly bound to one another, so the modulus, and any slope per GPa, is rough.", "The remaining notes are on the crystal's structure and ground state.", "In a crystal of molecules, the gap in r²SCAN+rVV10 was typically 35 to 45% narrower than by G₀W₀ in our tests."], "structure": {"cell": {"a": 9.231, "b": 4.753, "c": 10.771, "beta": 105.42}, "sites": [["C", "2a", 0.005, 0, 0.3237], ["C", "2a", 0.1286, 0.8539, 0.7454], ["C", "2a", 0.1543, 0.9983, 0.1577], ["C", "2a", 0.2701, 0.3653, 0.0471], ["C", "2a", 0.2744, 0.2108, 0.158], ["C", "2a", 0.3755, 0.573, 0.0457], ["C", "2a", 0.3898, 0.2623, 0.2704], ["C", "2a", 0.4876, 0.627, 0.158], ["C", "2a", 0.4955, 0.473, 0.2688], ["H", "2a", 0.0596, 0.8186, 0.3763], ["H", "2a", 0.0942, 0.9441, 0.059], ["H", "2a", 0.1807, 0.3204, 0.961], ["H", "2a", 0.2125, 1.0164, 0.7561], ["H", "2a", 0.1983, 0.8034, 0.2075], ["H", "2a", 0.2166, 0.5956, 0.5386], ["H", "2a", 0.2946, 0.4055, 0.4526], ["H", "2a", 0.3451, 0.9337, 0.3807], ["H", "2a", 0.3699, 0.6949, 0.9596], ["H", "2a", 0.4169, 0.0147, 0.6435], ["H", "2a", 0.4315, 0.2931, 0.841], ["H", "2a", 0.5042, 0.1135, 0.4431], ["O", "2a", 0.2728, 0.5996, 0.4725], ["N", "2a", 0.0401, 0.835, 0.8233], ["N", "2a", 0.0444, 0.1059, 0.2223], ["N", "2a", 0.1056, 0.6524, 0.6529], ["N", "2a", 0.3968, 0.1236, 0.3858]], "relaxed_in": "r²SCAN+rVV10", "starting_structure": "a measured one from the Crystallography Open Database"}, "values": {"gap_slope_with_pressure_meV_per_GPa": -94.2, "gap_slope_with_log_volume_eV": 1.19, "least_direct_gap_slope_with_log_volume_eV": 1.15, "hydrostatic_bulk_modulus_GPa": 12.6}, "ground_state": {"method": "r²SCAN+rVV10", "program": "dft", "energy_above_hull_meV_per_atom": 177, "band_gap_eV": 3.72, "magnetic_order": "none"}, "notes_on_the_results": {"notes": ["With 2% less and more volume (steps of 0.02 in ln V), and the shape and atoms relaxed, the pressure changes by +0.27 and −0.23 GPa, which is a bulk modulus of 12.6 GPa. Each 1% of volume changes a by 0.20%, b by 0.35% and c by 0.37%, and the angles too.", "The r²SCAN+rVV10 gap changes by −24 meV when squeezed and by +23 meV when stretched, so dE/d ln V is 1.19 eV and dE/dP is −94.2 meV per GPa.", "The least direct gap changes by −24 meV when squeezed and by +22 meV when stretched, so its dE/d ln V is 1.15 eV and its dE/dP is −91.0 meV per GPa.", "The remaining notes are on the crystal's structure and ground state.", "Its volume ends 5% smaller than in the measured structure from which it began. The calculation leaves out thermal and zero-point expansion."]}, "run_times": {"this_property": ["r²SCAN+rVV10 relaxation in a fixed cell, 9 runs (52 atoms, 90 k-points): from 21 s (1 step) to 2.0 min (11 steps) on 16 vCPUs, summing to 9.9 min.", "r²SCAN+rVV10 single point with band energies, 3 runs (52 atoms, 24 k-points): from 13 s (bands at 36 k-points) to 15 s (bands at 34 k-points) on 16 vCPUs, summing to 42 s.", "Together these used 2.8 vCPU-hours."]}}